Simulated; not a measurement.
{"material": "amorphous Hf₆₇Si₂₆Zr₇ oxide", "family": "amorphous high-κ oxides", "design": {"base": "Hf", "second": "Zr", "second_percent": 7, "third": "Si", "third_percent": 26, "fourth": null, "fourth_percent": 0, "nitrogen": 0}, "nominal_atomic_percent": {"Hf": 22.33, "O": 66.67, "Si": 8.67, "Zr": 2.33}, "method": "The learned potential PET-MAD-S 1.6 cooled 6 melts of about 100 atoms (starting temperature 4200 to 4400 K) at 92 to 98 K/ps, with its pressure corrected to DFT's, to 45% of their starting temperature, and then to 300 K in a few ps. r²SCAN+rVV10 then relaxed each glass's atoms and volume at 0 K. Springs kept the hot anions from pairing. So fast a quench leaves more disorder than a real glass has, and the composition may really crystallise or unmix. VASP then calculated the cells in r²SCAN+rVV10 at one k-point, without spin. A cell counts as relaxed if no force is over 0.15 eV/Å. A learned potential proposes how the ions follow a strain or a field, and directions in which it slides are pinned. That can leave one cell's modulus a fifth too high. The moduli are Voigt's averages, an upper bound. Neighbours are counted within 1.32 times the cation's usual distance to its three nearest anions, and their means are over the cations. The mean bond length averages each kind of bond's median. The formation energy is from the elements' crystals and molecules, whose runs had their own cutoff and k-meshes, with no correction. The electrons' responses are plain r²SCAN's. The spectrum is of independent electrons on a finer mesh, with the empty bands raised by HSE06's shift. Tauc's line is fitted where α is 30,000 to 200,000 per cm, and no gap is given where it ends well below the cells' lowest transitions. The index is at 633 nm, from ε∞ in a finite field, with that spectrum's dispersion.", "check_against_measurements": {"summary": "Against measurements on dense films and bulk glasses of oxides and oxynitrides, this method's mean error, and its root-mean-square error in a change, were: density 1% low and 5% (45 cases); Young's modulus 18% low and 21% (29 cases); index 1% high and 3% (34 cases); dielectric constant κ 3% low and 37% (76 cases); Tauc gap 13% low and 23% (31 cases, and 1 with no value). Over amorphous materials of all sorts, they were 1% high and 2% for 50 bond lengths, and 1% high and 13% for 53 coordination numbers. No formation energy or thermal conductivity was compared.", "properties": {"density": {"bar": "met", "least_change_taken_as_resolved": "12%"}, "Young's modulus": {"bar": "missed, with an error in a change of 21% (23% among films), against a bar of 11% and 64% for predicting no change", "least_change_taken_as_resolved": "26%"}, "refractive index": {"bar": "missed, with an error in a change of 4.1% among films, against a bar of 3.5% and 19% for predicting no change", "least_change_taken_as_resolved": "7%"}, "dielectric constant κ": {"bar": "missed, with an error in a change of 37% (45% among films), against a bar of 15% and 90% for predicting no change", "least_change_taken_as_resolved": "57%"}, "Tauc gap": {"bar": "missed, with an error in a change of 23%, against a bar of 9% and 39% for predicting no change", "least_change_taken_as_resolved": "26%"}, "mean bond length": {"bar": "missed, with an error in a change of 2.7% among films, against a bar of 2% and 22% for predicting no change", "least_change_taken_as_resolved": "4%"}, "mean coordination number": {"bar": "missed, with an error in a change of 13% (15% among films), against a bar of 10% and 69% for predicting no change", "least_change_taken_as_resolved": "17%"}}}, "density_g_per_cm3": {"mean": 7.196, "standard_error": 0.061, "cells": 6}, "youngs_modulus_gpa": {"mean": 115.523, "standard_error": 7.739, "cells": 6}, "refractive_index": {"mean": 1.935, "standard_error": 0.014, "cells": 4}, "static_dielectric_constant": {"mean": 14.175, "standard_error": 0.474, "cells": 4}, "tauc_gap_ev": {"mean": 5.775, "standard_error": 0.098, "cells": 4}, "mean_coordination": {"mean": 5.725, "standard_error": 0.035, "cells": 6}, "mean_bond_length_angstrom": {"mean": 2.019, "standard_error": 0.003, "cells": 6}, "formation_energy_ev_per_atom": {"mean": -3.491, "standard_error": 0.005, "cells": 6}, "reuss_lower_bound_on_youngs_modulus_gpa": 103.254, "neighbours": {"Hf": {"O": {"number": 6.306, "median_distance_angstrom": 2.105}}, "O": {"Hf": {"number": 2.112, "median_distance_angstrom": 2.105}, "Si": {"number": 0.53, "median_distance_angstrom": 1.632}, "Zr": {"number": 0.22, "median_distance_angstrom": 2.124}}, "Si": {"O": {"number": 4.077, "median_distance_angstrom": 1.632}}, "Zr": {"O": {"number": 6.286, "median_distance_angstrom": 2.124}}}, "spectrum": {"note": "Near and below the gap it includes the defect states that so fast a quench leaves.", "photon_energy_ev": [4.8, 5.3, 5.8, 6.3, 6.8, 7.3, 7.8, 8.3, 8.8], "epsilon_2": [0.0, 0.005, 0.051, 0.367, 1.301, 2.554, 3.597, 4.187, 4.275]}, "notes_on_the_results": {"remarks": ["HSE06's highest filled and lowest empty levels at Γ, which may be a defect's, lie 5.59, 5.25, 5.53, 5.78 eV apart in the cells. It puts the six levels on each side of the gap 1.14 eV further apart, on average, than r²SCAN does.", "Tauc's line is fitted to the cells' mean r²SCAN spectrum of independent electrons, raised by that much, where α is 30,000 to 200,000 cm⁻¹. α first reaches 10,000 cm⁻¹ at 5.95 eV and 100,000 cm⁻¹ at 6.55 eV.", "The cells' own indices are 1.933, 1.970, 1.934, 1.903, and those cells' mean density is 7.194 g/cm³."]}, "run_times": ["melt and quench on the learned potential PET-MAD-S 1.6, 6 runs (99 to 102 atoms): 4,105 to 4,655 s each on 4 vCPUs (Intel Xeon).", "r²SCAN+rVV10 relaxation in VASP, 6 runs (99 to 102 atoms): 333 to 1,323 s each on 16 vCPUs (AMD EPYC, Intel Xeon).", "r²SCAN response to a field in VASP, 4 runs (99 to 102 atoms): 865 to 2,069 s each on 16 vCPUs (AMD EPYC, Intel Xeon).", "r²SCAN+rVV10 force constants in VASP, 4 runs (99 to 102 atoms): 482 to 762 s each on 16 vCPUs (AMD EPYC, Intel Xeon).", "r²SCAN+rVV10 elastic constants in VASP, 6 runs (99 to 102 atoms): 737 to 1,438 s each on 16 vCPUs (AMD EPYC, Intel Xeon).", "HSE06 levels in VASP, 4 runs (99 to 102 atoms): 147 to 287 s each on 16 vCPUs (AMD EPYC, Intel Xeon).", "r²SCAN optical spectrum in VASP, 4 runs (99 to 102 atoms): 454 to 1,005 s each on 16 vCPUs (AMD EPYC, Intel Xeon).", "r²SCAN response to a field in VASP (again, by damped steps, as the Born charges had missed their sum rule) (99 atoms): 2,110 s on 16 vCPUs (Intel Xeon)."]}